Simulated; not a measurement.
{"formula": "Mo12PtGe3", "space_group": "Pmmm", "property": "electric field gradients and quadrupole couplings", "method": {"name": "r²SCAN", "program": "dft", "known_error": "These runs use's own PAW data, which differ from the ground state's."}, "notes": ["The gradients are for atoms at rest. Vzz is the tensor's principal value of largest size. A coupling is the size of eQVzz/h, for the isotope's tabulated quadrupole moment Q (Stone, IAEA, INDC(NDS)-0833, 2021). A site's number counts its element's sites in the structure's order.", "Spin–orbit coupling is left out, which can move the gradients at and beside Pt. In our tests it moved some heavy elements' by next to nothing, and Bi's in Bi₂Se₃ by over half.", "We haven't compared a gradient at Pt with measurement, so the known error doesn't cover it."], "caution": "Some of these results are doubtful; see the notes after them.", "values": {"sites": {"Mo1": {"Vzz_1e21_V_per_m2": -6.23, "asymmetry": 0.35, "isotope": "95Mo", "quadrupole_coupling_size_MHz": 3.31, "highest_NQR_line_MHz": 0.971}, "Mo2": {"Vzz_1e21_V_per_m2": 2.48, "asymmetry": 0.37, "isotope": "95Mo", "quadrupole_coupling_size_MHz": 1.32, "highest_NQR_line_MHz": 0.386}, "Mo3": {"Vzz_1e21_V_per_m2": -5.06, "asymmetry": 0.11, "isotope": "95Mo", "quadrupole_coupling_size_MHz": 2.69, "highest_NQR_line_MHz": 0.805}, "Mo4": {"Vzz_1e21_V_per_m2": 3.03, "asymmetry": 0.21, "isotope": "95Mo", "quadrupole_coupling_size_MHz": 1.61, "highest_NQR_line_MHz": 0.48}, "Mo5": {"Vzz_1e21_V_per_m2": -3.99, "asymmetry": 0.94, "isotope": "95Mo", "quadrupole_coupling_size_MHz": 2.12, "highest_NQR_line_MHz": 0.566}, "Pt": {"Vzz_1e21_V_per_m2": 1.41, "asymmetry": 0.57, "Vzz_axis": "along c"}, "Ge1": {"Vzz_1e21_V_per_m2": 0.68, "asymmetry": 0.87, "isotope": "73Ge", "quadrupole_coupling_size_MHz": 3.24, "highest_NQR_line_MHz": 0.505}, "Ge2": {"Vzz_1e21_V_per_m2": -0.11, "asymmetry": 0.52, "isotope": "73Ge", "quadrupole_coupling_size_MHz": 0.507, "highest_NQR_line_MHz": 0.083}}}, "structure": {"cell": {"a": 4.944, "b": 4.952, "c": 9.9}, "sites": [["Mo", "2m", 0, 0.2443, 0], ["Mo", "2n", 0, 0.2511, 0.5], ["Mo", "2s", 0.5, 0, 0.1275], ["Mo", "2s", 0.5, 0, 0.376], ["Mo", "4x", 0.2461, 0.5, 0.2513], ["Pt", "1f", 0.5, 0.5, 0], ["Ge", "1h", 0.5, 0.5, 0.5], ["Ge", "2q", 0, 0, 0.2506]], "relaxed_in": "r²SCAN", "starting_structure": "a guess, made by putting other elements into another crystal's structure, and relaxing or resizing it with learned potentials"}, "ground_state": {"method": "r²SCAN", "program": "dft", "energy_above_hull_meV_per_atom": 4, "magnetic_order": "none"}, "notes_on_the_results": {"notes": ["At Pt, a coarser mesh of k-points changes the gradient by 6%.", "By Löwdin's projections in the DFT code, Pt's d orbitals hold 8.74 electrons, and dxy + dx²−y² − (dxz + dyz)/2 − dz² is −0.04, with z along the axis of Vzz. These counts move charge from anions to cations, so they compare only between sites with like neighbours, and to about 0.03 electron. A positive imbalance makes Vzz more positive, but uneven p orbitals, which aren't counted, often outweigh it.", "The gradient at Pt is what is left of large parts that cancel.", "At Mo1, Mo2, Mo3, Mo4, Mo5, Ge1 and Ge2, a coarser mesh of k-points may change the gradient by up to a quarter, or by 0.04 × 10²¹ V/m² where it is small.", "Where the asymmetry is near 1, Vzz's sign and axis say little."]}, "run_times": {"this_property": ["r²SCAN single point with electric field gradients (16 atoms, 800 k-points): 2.3 min on 4 vCPUs (Intel Xeon).", "r²SCAN single point with electric field gradients on a coarser k-mesh as a check (16 atoms, 392 k-points): 1.8 min on 4 vCPUs (Intel Xeon).", "r²SCAN single point (16 atoms, 392 k-points): 19 s on 16 vCPUs (AMD EPYC).", "Together these used 21 vCPU-minutes."]}}